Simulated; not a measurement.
{"step": "Sc(Me-amd)* → Sc* + Me-amd*", "abbreviations": {"Me-amd": "N,N'-dimethylacetamidinate, C4H9N2"}, "face": "ScSi(010)", "about": "Part of a network of reactions for the thermal atomic layer deposition of ScSi on itself. The slab was cut from the crystal at rev-vdW-DF2's lattice (a = 3.975, b = 9.870, c = 3.658 Å), and is 7.6 Å thick, with its lowest 50% of atoms held and Sc and Si outermost. In rev-vdW-DF2 it had the lowest surface energy of 26 endings of 9 low-index faces that aren't polar, each in its smallest cell, at chemical potentials midway between those of the film's equilibria with its two neighbouring solids. In rev-vdW-DF2's tests of this slab with Cl, CO and an adatom, a finer k-mesh than the energies' moved an energy of adsorption by up to 0.01 eV (0.6%), a wider cell (where the site was the same) by 0.007 eV (0.3%), and more held layers by 0.02 eV (1.1%), where the percentages are of those energies' mean size. Its low work function can bring the program's warning of density in the vacuum, but 7.5 Å more vacuum moved the energies of HN(CH₃)₂, CH₃ and Br by at most 0.001 eV (0.1% of their binding).", "method": "Plane-wave PAW DFT in our DFT code. rev-vdW-DF2 made the structures and vibrations, from starts that learned potentials proposed, and r²SCAN+rVV10, optB88-vdW and RPBE are single points on those structures. optB88-vdW is close kin to rev-vdW-DF2, so their agreement shows little, and RPBE has no dispersion, so it binds large fragments too weakly. A star marks what is adsorbed. Each fragment is alone in its cell on a clean face, where a film that grows is crowded and rough. Energies are electronic, with no zero-point energy unless they say so. The slab is Sc32Si32, with its lowest 32 atoms held, in a cell of 1.16 nm² by 25 Å, with a dipole correction. Its k-mesh is 2×2 shifted for structures and 3×3 for energies, which are extrapolated from a Gaussian smearing of 0.2 eV. Each energy had a search for lower electronic states. rev-vdW-DF2's also tested for a magnet, and the other methods have spin only where it found one. Wavenumbers are with the slab held still, so by the reduced mass the stretch of a bond to one of its atoms is too low, by up to about half where that atom is much the lighter. Reactants and products are each at their lowest found, and apart, from runs that aren't among those timed here. Atoms count as bonded within 1.22 times the sum of their covalent radii plus 0.1 Å, and hollows of different stacking aren't told apart.", "search": "The learned potential PET-MAD began 32 scans, and refined the lowest, which it also tried at 24 other places. Another learned potential climbed from 32 copies of the lowest tops. DFT tried 2 of the lowest paths, and a lower one may exist. Moves between sites and conformers are taken to be faster than the step. One calculator jumped between all these structures, which is the likely cause of any warning on its trajectory's energy.", "known_errors": ["Against 15 barriers of small molecules on Ru, Rh, Ir and NiAl, derived from measurements (three are those of functionals that match molecular beams, one of them RPBE), the mean absolute error was 0.41 eV (46% of the mean size) in rev-vdW-DF2, 0.50 (55%) in r²SCAN+rVV10, 0.35 (39%) in optB88-vdW and 0.16 (18%) in RPBE. On average rev-vdW-DF2 put the 7 from the gas 0.56 eV (77%) too low, the 5 splittings on the surface 0.29 eV (31%) too low and the 3 recombinations 0.28 eV (22%) too high. In rev-vdW-DF2, 29 differences between them of over 0.2 eV (0.87 on average) were 58% off, and 86% had the right sign. So rev-vdW-DF2 missed our pass mark (0.2 eV and 25%, with differences under 50% off and 85% right in sign). RPBE met it. Trends between faces are barely tested. No measured case had a halogen, a precursor or a large ligand, or was on Mo or a silicide.", "In all 26 whole reactions that were checked against tabulated enthalpies (of metal halides, carbonyls and RuO₄), all four methods put the way from the gaseous precursor to the film too far uphill, by a mean 1.6 to 1.9 eV a molecule (47% to 57% of the mean size). Their spread doesn't show this error, and how it's shared among the steps is unknown.", "A random 162 steps were searched again on PET-MAD alone, about three times as hard and from another seed. In rev-vdW-DF2 its top was over 0.1 eV lower (about 14% of a typical barrier) in 24, and that much higher in 11. Only 10 of the lower ones were converged saddles that lead to the products, and those were at most 0.5 eV lower.", "As a test of the program alone, VASP made r²SCAN+rVV10 single points on the same structures for 1099 steps of smaller fragments without spin. Its barriers differed from our DFT code's by a mean 0.004 eV (0.6% of their mean size), and by at most 0.03."], "outcome": "The top is a saddle that was converged on DFT's forces, with a negative curvature along its mode. DFT relaxations from its two sides gave the structures before and after it. Those could stop at 0.05 eV/Å, so either may be a shelf and no true minimum.", "top_above_the_reactants_eV": {"rev-vdW-DF2": 1.39, "r²SCAN+rVV10": 1.52, "optB88-vdW": 1.35, "RPBE": 1.24, "range": "0.28 eV, 20% of their mean size (0.17 eV without RPBE)"}, "reaction_energy_eV": {"rev-vdW-DF2": 1.0, "r²SCAN+rVV10": 1.12, "optB88-vdW": 0.98, "RPBE": 0.73, "range": "0.39 eV, 41% of their mean size (0.14 eV without RPBE)", "signs": "agree"}, "rates": {"about": "By transition-state theory, at kT/h over the highest in free energy of the top and the two sides, with no tunnelling, diffusion or count of equivalent paths. Where two fragments meet, a constant is per site, and is to be multiplied by both coverages. The adsorbate's atoms vibrate harmonically on a rigid slab, with imaginary modes and those under 50 cm⁻¹ raised to that, which understates the entropy of what is loosely bound.", "°C": [200, 300, 400], "forward": {"rev-vdW-DF2_zero_point_change_to_the_top_eV": 0.04, "rev-vdW-DF2_prefactor_over_the_top_at_300_°C_per_s": "1.0e+13", "log10_rate_constant_per_s": {"rev-vdW-DF2": [-2.2, 0.5, 2.3], "r²SCAN+rVV10": [-3.6, -0.7, 1.4], "optB88-vdW": [-1.8, 0.8, 2.6], "RPBE": [-0.6, 1.8, 3.4], "range": [3.0, 2.5, 2.0], "range_without_RPBE": [1.8, 1.5, 1.2]}}, "backward": {"rev-vdW-DF2_zero_point_change_to_the_top_eV": 0.0, "rev-vdW-DF2_prefactor_over_the_top_at_300_°C_per_s": "8.0e+11", "log10_rate_constant_per_s": {"rev-vdW-DF2": [7.7, 8.5, 9.0], "r²SCAN+rVV10": [7.6, 8.3, 8.9], "optB88-vdW": [7.9, 8.6, 9.1], "RPBE": [6.5, 7.4, 8.1], "range": [1.4, 1.2, 1.0], "range_without_RPBE": [0.3, 0.3, 0.2]}}}, "in_rev-vdW-DF2": {"apart": {"Sc(Me-amd)*": "Sc to 4 Sc and 1 Si; N to 1 Sc (×2)", "Sc*": "Sc to 4 Sc and 1 Si", "Me-amd*": "N to 1 Sc (×2)"}, "along_the_path": {"before": {"eV_against_the_top_on_the_structures_mesh": -1.21, "parting_Sc1–N12_Å": 2.3, "bonded": "Sc to 4 Sc and 1 Si; N to 1 Sc (×2)"}, "top": {"eV_against_the_top_on_the_structures_mesh": 0.0, "parting_Sc1–N12_Å": 4.13, "bonded": "Sc to 2 Sc and 2 Si; N to 1 Sc (×2)"}, "after": {"eV_against_the_top_on_the_structures_mesh": -0.36, "parting_Sc1–N12_Å": 5.63, "bonded": "Sc to 4 Sc and 1 Si; N to 1 Sc (×2)"}}, "at_the_top": {"bonds_to_the_slab_Å": {"Sc1–Si(s)": [2.83, 3.12], "Sc1–Sc(s)": [2.91, 2.92], "N6–Sc(s)": [2.17], "N12–Sc(s)": [2.18]}, "own_bonds_Å": {"C2–N6": 1.46, "N6–C7": 1.34, "C7–C8": 1.51, "C7–N12": 1.34, "N12–C13": 1.46}, "bader_charge_e": -0.5, "bader_charges_e": {"Sc1": 0.3, "C2": 0.31, "N6": -1.2, "C7": 1.02, "C8": 0.0, "N12": -1.2, "C13": 0.31}, "work_function_eV": {"clean": 2.93, "with_it": 2.77}, "d_band_centre_of_the_bonded_atoms_when_clean_eV": 1.38, "moment_of_the_cell_μB": 1.56, "largest_move_of_a_slab_atom_Å": 0.23, "wavenumbers_cm-1": "37i 56 78 80 101 119 119 133 165 182 191 244 265 283 326 399 509 559 606 807 947 999 1020 1060 1073 1098 1127 1145 1345 1378 1386 1401 1409 1410 1427 1446 1458 1483 1499 2843 2851 2900 2901 2931 2938 2944 2993 3073", "structure_Å": "Sc1 0.00 0.00 2.03; C2 -4.48 -1.32 3.01; H3 -5.17 -1.93 3.64; H4 -5.13 -0.76 2.31; H5 -3.99 -0.57 3.66; N6 -3.54 -2.13 2.25; C7 -2.70 -2.94 2.91; C8 -2.79 -2.98 4.42; H9 -3.75 -3.42 4.74; H10 -2.76 -1.96 4.84; H11 -1.98 -3.56 4.88; N12 -1.82 -3.70 2.25; C13 -0.93 -4.58 3.00; H14 -1.46 -5.34 3.60; H15 -0.23 -4.03 3.66; H16 -0.29 -5.14 2.29; Si(s) 1.02 1.11 -0.37; Si(s) -1.35 -1.46 -0.38; Sc(s) -1.68 1.23 -0.02; Sc(s) 1.36 -1.57 -0.02; Sc(s) -4.03 -1.59 0.20; Sc(s) -1.25 -4.14 0.20"}}, "run_times": ["a search for a fragment's poses with the learned potential PET-MAD (80 atoms): 744 s on 16 vCPUs (Intel Xeon).", "a search for a step's saddles with the learned potential PET-MAD (80 atoms): 600 s on 16 vCPUs (AMD EPYC).", "rev-vdW-DF2 search for a saddle and its ends in our DFT code, with the learned potential PET-MAD choosing the steps, 2 runs (80 atoms): 402 to 2,001 s each on 16 vCPUs (AMD EPYC).", "rev-vdW-DF2 relaxation of a slab in our DFT code (64 atoms): 66 s on 16 vCPUs (Intel Xeon).", "rev-vdW-DF2 single point on a slab in our DFT code, with a search for lower electronic states, 3 runs (64 to 80 atoms): 26 to 242 s each on 16 vCPUs (AMD EPYC, Intel Xeon).", "r²SCAN+rVV10 single point on a slab in our DFT code, with a search for lower electronic states, 2 runs (64 to 80 atoms): 99 to 435 s each on 16 vCPUs (AMD EPYC).", "optB88-vdW single point on a slab in our DFT code, with a search for lower electronic states, 2 runs (64 to 80 atoms): 34 to 208 s each on 16 vCPUs (AMD EPYC).", "RPBE single point on a slab in our DFT code, with a search for lower electronic states, 2 runs (64 to 80 atoms): 48 to 405 s each on 16 vCPUs (Intel Xeon).", "searches for saddles and their ends with a learned potential, and not DFT (80 atoms): 27 s on one shared H100.", "rev-vdW-DF2 force constants of an adsorbate by finite differences in our DFT code, 3 runs (80 atoms): 524 to 1,201 s each on 16 vCPUs (AMD EPYC, Intel Xeon)."]}